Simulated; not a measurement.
{"formula": "K3Ac2PuSe6", "space_group": "C2/m", "property": "magnetic ground state among collinear orders", "method": {"name": "r²SCAN+rVV10", "program": "dft", "known_error": "On compounds of Ce, Yb and the actinides in our tests, it told rightly whether a magnet has a net moment or is an antiferromagnet in 29 of 41, and gave moments to 30 of 43 that have no magnetic order."}, "notes": ["The moments are spins alone, and a site's is that within a sphere whose radius is about 0.4 of its atom's shortest bond.", "The values with spin–orbit coupling rest on a further run, with no atom moved and the spins started along c. All the others leave it out. A small change in an actinide's spin doesn't show that the coupling matters little.", "A partly filled 5f shell has several states in r²SCAN, and a calculation can end in one that is up to 0.1 eV per atom above the lowest, with another gap and another ranking of the magnetic orders.", "The moments on plutonium are the spins alone, without the orbital moment, which opposes the spin and is usually as large or larger. The real moments on plutonium, and their order, may be quite different, or they may vanish. With five 5f electrons plutonium's real moment is about 1 μB at most, and with six it is zero, so a larger spin here doesn't mean a larger real moment.", "r²SCAN puts the filled 5f levels of plutonium too high and the empty ones too low, so the real gap may be much wider than r²SCAN's.", "With spin–orbit coupling a gap in r²SCAN+rVV10 is usually too narrow, so it needn't be nearer the real one than the gap without."], "caution": "Some of these results are doubtful; see the notes after them.", "structure": {"cell": {"a": 7.754, "b": 13.387, "c": 7.984, "beta": 108.89}, "sites": [["K", "2a", 0, 0, 0], ["K", "4g", 0, 0.3322, 0], ["Ac", "4h", 0, 0.1665, 0.5], ["Pu", "2d", 0, 0.5, 0.5], ["Se", "4i", 0.2526, 0, 0.7179], ["Se", "8j", 0.2329, 0.3402, 0.7184]], "relaxed_in": "r²SCAN+rVV10", "starting_structure": "a calculated one from the Alexandria database"}, "values": {"magnetic_order": "ferromagnetic", "kind_of_order_is_decided_in_this_method": false, "net_moment_μB_per_formula_unit": 5.0, "magnetisation_T": 0.15, "site_moments_μB": {"Pu": 4.85}, "with_spin_orbit": {"sizes_of_spin_moments_μB": {"Pu": 4.68}, "net_spin_moment_μB_per_formula_unit": 4.86}, "without_it_on_the_same_k_points": {"sizes_of_spin_moments_μB": {"Pu": 4.85}, "net_spin_moment_μB_per_formula_unit": 5.0}, "list_of_orders": [{"order": "spins opposed in all of the Pu–Pu pairs at 7.74 Å and all at 7.98 Å", "energy_meV_per_magnetic_atom": -0.9}, {"order": "spins opposed in none of the Pu–Pu pairs at 7.74 Å and all at 7.98 Å", "energy_meV_per_magnetic_atom": -0.7}, {"order": "spins opposed in half of the Pu–Pu pairs at 7.74 Å and none at 7.98 Å", "energy_meV_per_magnetic_atom": -0.4}, {"order": "parallel spins", "energy_meV_per_magnetic_atom": 0}]}, "ground_state": {"method": "r²SCAN+rVV10", "program": "dft", "energy_above_hull_meV_per_atom": 8}, "notes_on_the_results": {"notes": ["By their coarse meshes of k-points, the list's energies can be several meV off.", "The lowest orders that were compared lie within 1 meV per magnetic atom of each other, so in this method the crystal would order only below about 10 K, if at all, unless other pairs of spins couple more strongly.", "The magnetic order is undecided, since the lowest states are too close to rank with confidence. One of them has opposed spins and no net moment, and the values are for another.", "No state is clearly lower than this one, of those found from seven collinear starts. The list's distances and energies, per Pu, are from rougher runs with fewer k-points, on the structure relaxed from parallel spins. With the two compared states relaxed and with the full k-points, the best other state (spins opposed in 3/4 of the pairs at 7.74 Å and none at 7.98 Å) lies 0.1 meV per Pu lower. That is so slight that parallel spins are shown by convention. In the rougher runs, an opposed order at +0.3 meV per Pu has a gap in r²SCAN+rVV10 that is 0.07 eV wider than parallel spins'. The list leaves out further states, from 0.0 up."]}}